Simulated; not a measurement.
{"formula": "Ba2UPuO6", "space_group": "I4/m", "property": "orbital make-up of the electronic states", "method": {"name": "r²SCAN+U (U = 1 eV on uranium and 1 eV on Pu), with Löwdin's projections of the states", "program": "dft", "known_error": "We haven't tested it with a U on an f shell, and without a U another choice of orbitals often changes a share by 10 to 60% of itself, and typically moves a centre by 0.1 eV, or by 0.3 for an early metal's d and 0.7 for a metal's p."}, "notes": ["The DFT code projects the states on free atoms' orbitals, made orthogonal by Löwdin's method, and our own script averages over energy, so counts and shares are approximate.", "A shell's centre is the mean energy of the middle 80% of its filled states, over all its element's atoms, and its marks are the means around their 10% and 90% points. Its count includes its share of the bonds, so a formally empty shell has one too.", "What a shell has below the lowest energy that is counted, as in the 2s bands of N, O and F, is left out, so its count can be short.", "Energies are from the valence-band top, and states are counted down to −12 eV, or −17 for Ba 5p. A shell may have gaps between its marks, so its centre is a mean and needn't be a level. Weight in a distant band can pull a mark far out, and the centre too.", "The U lowers the filled states of the shell that it acts on and raises the empty ones, so these figures depend on its size.", "In reality the 5f states of U and Pu are much changed by spin–orbit coupling and by correlation, which are left out, so their figures are only a rough guide.", "The shares of the highest filled and the lowest empty state are means over any states that are degenerate with them. Those within 0.3 eV can differ, since a flatter band nearby can outweigh that state.", "The rest of the states lies in shells that aren't named, such as most elements' outer s, or in no orbital, as between the atoms. Most metals' empty p shells aren't projected on, so their neighbours' counts and shares take in part of that weight.", "The empty d shell of Ba is projected on for the shares, and not for the counts.", "The d shells of Ba, U and Pu are wide enough to take in part of the neighbours' states, so their weight in the filled states can be too high.", "These states are calculated without spin–orbit coupling, which would split Ba 5p.", "The remaining notes are on the crystal's structure and ground state.", "The ground state's moments on uranium and plutonium are the spins alone, without the orbital moments that spin–orbit coupling brings. The real moments on uranium and plutonium, and their order, may be quite different, or they may vanish.", "In our tests on UO₂, CeO₂ and CeF₃, the gap in r²SCAN+U was about 1 to 3 eV too narrow (against the measured gaps in Chen and Kaltsoyannis, J. Phys. Chem. C 126, 11426, 2022; Lukens et al., Chemical Science, 2023; and Itoh et al., Journal of Luminescence, 2009).", "With spin–orbit coupling a gap in r²SCAN+U is usually too narrow, so it needn't be nearer the real one than the gap without.", "r²SCAN+U can choose the wrong magnetic order, or give one to a crystal that really has none."], "caution": "The crystal's structure or ground state is in some doubt; see the notes after the results.", "structure": {"cell": {"a": 6.195, "c": 8.955}, "sites": [["Ba", "4d", 0, 0.5, 0.25], ["U", "2a", 0, 0, 0], ["Pu", "2b", 0, 0, 0.5], ["O", "4e", 0, 0, 0.2414], ["O", "8h", 0.1776, 0.3003, 0]], "relaxed_in": "r²SCAN+U (U = 1 eV on uranium and 1 eV on Pu)", "starting_structure": "a calculated one from the Alexandria database"}, "values": {"filled_shells": {"Ba 5p": {"electrons_per_atom": 5.9, "centre_eV": -13.32, "lower_mark_eV": -13.5, "upper_mark_eV": -12.7}, "U 6d": {"electrons_per_atom": 1.6, "centre_eV": -4.9, "lower_mark_eV": -5.5, "upper_mark_eV": -4.1}, "U 5f": {"electrons_per_atom": 2.6, "centre_eV": -2.54, "lower_mark_eV": -4.3, "upper_mark_eV": -0.9}, "Pu 6d": {"electrons_per_atom": 1.2, "centre_eV": -4.5, "lower_mark_eV": -5.4, "upper_mark_eV": -3.3}, "Pu 5f": {"electrons_per_atom": 5.3, "centre_eV": -0.42, "lower_mark_eV": -3.0, "upper_mark_eV": 0.0}, "O 2p": {"electrons_per_atom": 4.8, "centre_eV": -3.92, "lower_mark_eV": -5.2, "upper_mark_eV": -2.8}}, "shares_within_0.3_eV_of_the_valence_band_top_percent": {"Pu 5f": 90, "O 2p": 6, "U 5f": 2, "Ba 5d": 1, "U 6d": 1, "the rest": 1}, "shares_within_0.3_eV_of_the_conduction_band_bottom_percent": {"U 5f": 65, "Pu 5f": 17, "Pu 6d": 5, "Ba 5d": 5, "O 2p": 5, "the rest": 2}, "shares_of_the_highest_filled_state_percent": {"Pu 5f": 98}, "shares_of_the_lowest_empty_state_percent": {"Pu 5f": 45, "U 5f": 41, "Ba 5d": 8, "O 2p": 3, "the rest": 2}}, "ground_state": {"method": "r²SCAN+U", "program": "dft", "energy_above_hull_meV_per_atom": 0, "magnetic_order": "antiferromagnetic"}, "notes_on_the_results": {"notes": ["The highest energy at which Ba 5p holds most of the states is −12.98 eV, and the next band begins 7.20 eV above that.", "The remaining notes are on the crystal's structure and ground state.", "One compound that might be among its lowest competing phases, Ba₁₇U₁₁O₄₂ (from the Materials Project, space group P-1, with 70 atoms in its primitive cell), went uncalculated, so the energy above the hull may be too low.", "Learned potentials relaxed some other structures of this formula and put them higher, and DFT didn't calculate them, so one may still be lower.", "An order of the f orbitals strains the crystal by up to 0.2%, which is averaged out in the structure that is given.", "The electrons with a U may settle in several states, and this is the lowest that a search found in this cell."]}, "run_times": {"this_property": ["r²SCAN+U single point with density of states, 2 runs (20 atoms, 48 k-points, 567-point k-mesh for the density of states, spin-polarised): 55 to 65 s each on 16 vCPUs (AMD EPYC).", "Of these, the runs added for the analysis of the shells (methods run: r²SCAN+U) used 17 vCPU-minutes.", "Of these, the runs added for the analysis of the band edges (methods run: r²SCAN+U) used 15 vCPU-minutes.", "A calculation may also rest on runs that weren't added for it."]}}